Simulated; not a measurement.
{"material": "YInO₃/Ba₀.₅Sr₀.₅TiO₃ on Ba₀.₅Sr₀.₅TiO₃(001)", "family": "junctions of perovskite oxides", "design": {"substrate": "Ba0.5Sr0.5TiO3", "face": "001", "first": "YInO3", "second": "Ba0.5Sr0.5TiO3"}, "junction": "YInO₃/Ba₀.₅Sr₀.₅TiO₃ on Ba₀.₅Sr₀.₅TiO₃(001)", "structure": "perovskite", "substrate": "Ba₀.₅Sr₀.₅TiO₃", "face": "(001)", "method": {"program": "dft", "version": "0.2.0 for most permittivities and relaxations of superlattices", "settings": "PAW at 520 eV. Each layer is relaxed in r²SCAN as a strained bulk crystal. Its band edges are those of a dielectric-dependent hybrid, which is PBE0 with its share of exact exchange set once to the inverse of the layer's electronic permittivity in r²SCAN. r²SCAN adds the shifts from a finer k-mesh and from spin–orbit coupling. The potentials at the atoms of an r²SCAN superlattice line up the two layers, whose middles are held while the interfaces relax, and the barriers are the mean of its two interfaces'."}, "check_against_measurements": {"summary": "The barrier for holes was compared with five measured junctions (Schafranek et al., 2011; Treske et al., 2015; Baniecki et al., 2017; Kim et al., 2019; Hoffmann et al., 2026), which are too few for a verdict. Two of the five are photoemission values that their authors think 0.3 and 0.4 eV too small, and two more junctions were left out since laboratories disagree. Its mean error was 0.58 eV in a value, more than the measured values' mean size of 0.34 eV, and 0.43 eV in a change between two junctions, which beats predicting no change (0.73 eV) only through one of the five. Two barriers calculated as 1.1 eV were measured as 0.16 and 0.30 eV, and one calculated as −0.54 eV as 0.15 eV. HSE06, which hadn't been chosen beforehand, did better on the same five, with 0.37 eV in a value and 0.16 eV in a change. The barrier for electrons did worse than predicting no change, with a mean error of 1.2 eV on six junctions, whose values were derived from valence offsets and gaps, or from tunnelling fits that their authors call underestimates (Kim et al., 2017 and 2019; Cho et al., 2021). Alloys and the gaps are unchecked.", "properties": {"barrier for holes": {"bar": "missed, with too few cases, an error in a change of 0.43 eV, against a bar of 0.35 and 0.73 for predicting no change, and an error in a value of 0.58 eV, against a bar of 0.17", "least_change_taken_as_resolved": "0.75 eV"}}, "failed": {"barrier for electrons": "an error in a change of 0.83 eV, against a bar of 0.13 and 0.27 for predicting no change"}}, "warnings": "An alloy is one small ordered cell, the interfaces are undoped, and the atoms don't vibrate. Whether a layer could be grown, or would relax its strain, separate or take another structure, is untested. Each bulk layer keeps a centre of inversion, so a ferroelectric is calculated unpolarised. The superlattice's free planes can polarise. In five junctions with a titanate, barring their moves in the plane changed the r²SCAN line-up by up to 0.05 eV. Relaxed in the DFT code's r²SCAN, eleven alloys' lattice constants lay from 0.1% below to 0.8% above the interpolated ones, so an alloy's strains can be out by that much. Two B cations in equal amounts are in rock-salt order, whose gap may be far from a random alloy's. The layers share an AO plane at one interface and a BO₂ plane at the other, and the barriers are the mean of the two. Those planes leave no charge even where the cations' valences differ, so any electron gas is left out.", "definitions": "The barrier for electrons is the second layer's conduction edge less the first's, and that for holes is the first's valence edge less the second's. Of the four methods, the last is the result, and the only one that the check against measurements speaks of. The substrate only sets the lattice in the plane. Strain is positive under tension, against a lattice that in an alloy is interpolated linearly between calculated ones.", "barriers_from_the_first_layer_into_the_second_eV": {"r²SCAN": {"electrons": -1.348, "holes": 0.161}, "HSE06": {"electrons": -1.159, "holes": 0.175}, "dielectric-dependent hybrid": {"electrons": -1.359, "holes": -0.211}, "that hybrid with spin–orbit coupling": {"electrons": -1.371, "holes": -0.215}}, "calculated_alignment": "straddling (type I)", "layers": [{"material": "YInO₃", "is_an_ordered_model_of_an_alloy": false, "strains_along_the_cell_vectors_in_the_plane_percent": [-1.59, -1.59], "principal_strains_in_the_plane_percent": [-1.59, -1.59], "strain_along_the_growth_percent": 2.86, "mean_bonds_A": {"In–O": 2.161}, "mean_B_O_B_angles_degrees": {"in the plane": 137.3, "across the plane": 134.0}, "electronic_permittivity_r2scan": 4.2, "share_of_exact_exchange": 0.238, "orbitals_of_the_edges_r2scan": {"valence": {"O 2p": 0.937, "In 4d": 0.059}, "conduction": {"O 2s": 0.272, "O 2p": 0.131, "In 5s": 0.338, "Y 4s": 0.011, "Y 5s": 0.248}}, "gap_eV": {"r²SCAN": 3.399, "HSE06": 4.259, "dielectric-dependent hybrid": 4.872, "that hybrid with spin–orbit coupling": 4.871}, "structure_before_relaxing_A": {"symbols": ["O", "O", "O", "O", "O", "O", "O", "O", "O", "O", "O", "O", "In", "In", "In", "In", "Y", "Y", "Y", "Y"], "cell": [[5.586, 0.0, 0.0], [0.0, 5.586, 0.0], [0.0, 0.0, 8.104349]], "positions": [[1.25685, 1.53615, -0.202611], [4.04985, 1.25685, 0.202611], [1.53615, 4.32915, -0.202611], [4.32915, 4.04985, 0.202611], [0.279297, 0.0, 2.026087], [2.513703, 2.793, 2.026087], [1.25685, 1.53615, 4.254785], [4.04985, 1.25685, 3.849564], [1.53615, 4.32915, 4.254785], [4.32915, 4.04985, 3.849564], [-0.279297, 0.0, 6.078262], [3.072297, 2.793, 6.078262], [0.0, 0.0, 0.0], [2.793, 2.793, 0.0], [0.0, 0.0, 4.052175], [2.793, 2.793, 4.052175], [2.793, 0.0, 2.026087], [0.0, 2.793, 2.026087], [2.793, 0.0, 6.078262], [0.0, 2.793, 6.078262]]}, "structure_after_relaxing_A": {"symbols": ["O", "O", "O", "O", "O", "O", "O", "O", "O", "O", "O", "O", "In", "In", "In", "In", "Y", "Y", "Y", "Y"], "cell": [[5.586, 0.0, 0.0], [0.0, 5.586, 0.0], [0.0, 0.0, 8.256443]], "positions": [[1.084603, 1.702861, 7.620559], [3.877603, 1.090139, 0.635884], [1.708397, 4.495861, 7.620559], [4.501397, 3.883139, 0.635884], [0.793806, 0.372671, 2.064111], [1.999194, 3.165671, 2.064111], [1.084603, 1.702861, 4.764106], [3.877603, 1.090139, 3.492338], [1.708397, 4.495861, 4.764106], [4.501397, 3.883139, 3.492338], [4.792194, -0.372671, 6.192332], [3.586806, 2.420329, 6.192332], [0.0, 0.0, -0.0], [2.793, 2.793, -0.0], [0.0, 0.0, 4.128222], [2.793, 2.793, 4.128222], [2.918946, -0.326556, 2.064111], [-0.125946, 2.466444, 2.064111], [2.667054, 0.326556, 6.192332], [0.125946, 3.119556, 6.192332]]}}, {"material": "Ba₀.₅Sr₀.₅TiO₃", "is_an_ordered_model_of_an_alloy": true, "strains_along_the_cell_vectors_in_the_plane_percent": [0.0, 0.0], "principal_strains_in_the_plane_percent": [-0.0, -0.0], "strain_along_the_growth_percent": -0.02, "mean_bonds_A": {"Ti–O": 1.975}, "mean_B_O_B_angles_degrees": {"in the plane": 178.2, "across the plane": 180.0}, "electronic_permittivity_r2scan": 5.85, "share_of_exact_exchange": 0.171, "orbitals_of_the_edges_r2scan": {"valence": {"O 2p": 0.999}, "conduction": {"Ti 3d": 0.999}}, "gap_eV": {"r²SCAN": 2.213, "HSE06": 3.275, "dielectric-dependent hybrid": 3.302, "that hybrid with spin–orbit coupling": 3.286}, "structure_before_relaxing_A": {"symbols": ["O", "O", "O", "O", "O", "O", "O", "O", "O", "O", "O", "O", "Ti", "Ti", "Ti", "Ti", "Ba", "Sr", "Ba", "Sr"], "cell": [[5.586, 0.0, 0.0], [0.0, 5.586, 0.0], [0.0, 0.0, 7.9]], "positions": [[1.25685, 1.53615, -0.197495], [4.04985, 1.25685, 0.197495], [1.53615, 4.32915, -0.197495], [4.32915, 4.04985, 0.197495], [0.279307, 0.0, 1.975], [2.513693, 2.793, 1.975], [1.25685, 1.53615, 4.147495], [4.04985, 1.25685, 3.752505], [1.53615, 4.32915, 4.147495], [4.32915, 4.04985, 3.752505], [-0.279307, 0.0, 5.925], [3.072307, 2.793, 5.925], [0.0, 0.0, 0.0], [2.793, 2.793, 0.0], [0.0, 0.0, 3.95], [2.793, 2.793, 3.95], [2.793, 0.0, 1.975], [0.0, 2.793, 1.975], [2.793, 0.0, 5.925], [0.0, 2.793, 5.925]]}, "structure_after_relaxing_A": {"symbols": ["O", "O", "O", "O", "O", "O", "O", "O", "O", "O", "O", "O", "Ti", "Ti", "Ti", "Ti", "Ba", "Sr", "Ba", "Sr"], "cell": [[5.586, 0.0, 0.0], [0.0, 5.586, 0.0], [0.0, 0.0, 7.898296]], "positions": [[1.375028, 1.418006, 7.898141], [4.211375, 1.418339, 0.000289], [1.374625, 4.167661, 7.898007], [4.210972, 4.167994, 0.000155], [0.000126, -0.000227, 1.974574], [2.79262, 2.793185, 1.974574], [1.375028, 1.418006, 3.949303], [4.211375, 1.418339, 3.948859], [1.374625, 4.167661, 3.949437], [4.210972, 4.167994, 3.948993], [5.585874, 0.000227, 5.923722], [2.79338, 2.792815, 5.923722], [-0.0, -0.0, 0.0], [2.793, 2.793, 0.0], [-0.0, -0.0, 3.949148], [2.793, 2.793, 3.949148], [2.792958, -7.7e-05, 1.974574], [1.8e-05, 2.792976, 1.974574], [2.793042, 7.7e-05, 5.923722], [-1.8e-05, 2.793024, 5.923722]]}}], "superlattice": {"thicknesses_A": {"Ba₀.₅Sr₀.₅TiO₃": 21.7, "YInO₃": 26.8}, "atoms_held": [1, 3, 6, 8, 11, 14, 17, 20, 23, 26, 29, 31, 34, 36, 39, 42, 45, 48, 51, 53, 56, 59, 63, 66, 70, 73, 76, 79, 82, 85, 89, 92, 95, 98, 102, 105, 108, 111, 115, 118], "structure_before_relaxing_A": {"symbols": ["O", "O", "O", "O", "O", "O", "O", "O", "O", "O", "O", "O", "O", "O", "O", "O", "O", "O", "O", "O", "O", "O", "O", "O", "O", "O", "O", "O", "O", "O", "O", "O", "O", "Ti", "Ti", "Ti", "Ti", "Ti", "Ti", "Ti", "Ti", "Ti", "Ti", "Ti", "Ba", "Ba", "Ba", "Sr", "Sr", "Sr", "Ba", "Ba", "Sr", "Sr", "Sr", "O", "O", "O", "O", "O", "O", "O", "O", "O", "O", "O", "O", "O", "O", "O", "O", "O", "O", "O", "O", "O", "O", "O", "O", "O", "O", "O", "O", "O", "O", "O", "O", "O", "O", "O", "O", "O", "O", "O", "In", "In", "In", "In", "In", "In", "In", "In", "In", "In", "In", "In", "In", "Y", "Y", "Y", "Y", "Y", "Y", "Y", "Y", "Y", "Y", "Y", "Y", "Y"], "cell": [[5.586, 0.0, 0.0], [0.0, 5.586, 0.0], [0.0, 0.0, 48.553754]], "positions": [[1.375028, 1.418006, 48.553599], [1.375028, 1.418006, 7.898141], [1.375028, 1.418006, 15.796437], [4.211375, 1.418339, 7.898585], [4.211375, 1.418339, 15.796881], [1.374625, 4.167661, 48.553465], [1.374625, 4.167661, 7.898007], [1.374625, 4.167661, 15.796303], [4.210972, 4.167994, 7.898451], [4.210972, 4.167994, 15.796747], [0.000126, 5.585773, 1.974574], [0.000126, 5.585773, 9.87287], [0.000126, 5.585773, 17.771166], [2.79262, 2.793185, 1.974574], [2.79262, 2.793185, 9.87287], [2.79262, 2.793185, 17.771166], [1.375028, 1.418006, 3.949303], [1.375028, 1.418006, 11.847599], [1.375028, 1.418006, 19.745895], [4.211375, 1.418339, 3.948859], [4.211375, 1.418339, 11.847155], [4.211375, 1.418339, 19.745451], [1.374625, 4.167661, 3.949437], [1.374625, 4.167661, 11.847733], [1.374625, 4.167661, 19.746029], [4.210972, 4.167994, 3.948993], [4.210972, 4.167994, 11.847289], [4.210972, 4.167994, 19.745585], [5.585874, 0.000227, 5.923722], [5.585874, 0.000227, 13.822018], [2.79338, 2.792815, 5.923722], [2.79338, 2.792815, 13.822018], [2.79338, 2.792815, 21.720314], [0.0, 0.0, -0.0], [0.0, 0.0, 7.898296], [0.0, 0.0, 15.796592], [2.793, 2.793, 7.898296], [2.793, 2.793, 15.796592], [0.0, 0.0, 3.949148], [0.0, 0.0, 11.847444], [0.0, 0.0, 19.74574], [2.793, 2.793, 3.949148], [2.793, 2.793, 11.847444], [2.793, 2.793, 19.74574], [2.792958, 5.585923, 1.974574], [2.792958, 5.585923, 9.87287], [2.792958, 5.585923, 17.771166], [1.8e-05, 2.792976, 1.974574], [1.8e-05, 2.792976, 9.87287], [1.8e-05, 2.792976, 17.771166], [2.793042, 7.7e-05, 5.923722], [2.793042, 7.7e-05, 13.822018], [5.585982, 2.793024, 5.923722], [5.585982, 2.793024, 13.822018], [5.585982, 2.793024, 21.720314], [1.084603, 1.702861, 23.148541], [1.084603, 1.702861, 31.404984], [1.084603, 1.702861, 39.661427], [3.877603, 1.090139, 24.420309], [3.877603, 1.090139, 32.676752], [3.877603, 1.090139, 40.933195], [3.877603, 1.090139, 0.635884], [1.708397, 4.495861, 23.148541], [1.708397, 4.495861, 31.404984], [1.708397, 4.495861, 39.661427], [4.501397, 3.883139, 24.420309], [4.501397, 3.883139, 32.676752], [4.501397, 3.883139, 40.933195], [4.501397, 3.883139, 0.635884], [0.793806, 0.372671, 25.848536], [0.793806, 0.372671, 34.104979], [0.793806, 0.372671, 42.361422], [1.999194, 3.165671, 25.848536], [1.999194, 3.165671, 34.104979], [1.999194, 3.165671, 42.361422], [1.084603, 1.702861, 28.548531], [1.084603, 1.702861, 36.804974], [1.084603, 1.702861, 45.061417], [3.877603, 1.090139, 27.276763], [3.877603, 1.090139, 35.533206], [3.877603, 1.090139, 43.789649], [1.708397, 4.495861, 28.548531], [1.708397, 4.495861, 36.804974], [1.708397, 4.495861, 45.061417], [4.501397, 3.883139, 27.276763], [4.501397, 3.883139, 35.533206], [4.501397, 3.883139, 43.789649], [4.792194, 5.213329, 21.720314], [4.792194, 5.213329, 29.976757], [4.792194, 5.213329, 38.2332], [4.792194, 5.213329, 46.489643], [3.586806, 2.420329, 29.976757], [3.586806, 2.420329, 38.2332], [3.586806, 2.420329, 46.489643], [0.0, 0.0, 23.784425], [0.0, 0.0, 32.040868], [0.0, 0.0, 40.297311], [2.793, 2.793, 23.784425], [2.793, 2.793, 32.040868], [2.793, 2.793, 40.297311], [2.793, 2.793, -0.0], [0.0, 0.0, 27.912647], [0.0, 0.0, 36.16909], [0.0, 0.0, 44.425533], [2.793, 2.793, 27.912647], [2.793, 2.793, 36.16909], [2.793, 2.793, 44.425533], [2.918946, 5.259444, 25.848536], [2.918946, 5.259444, 34.104979], [2.918946, 5.259444, 42.361422], [5.460054, 2.466444, 25.848536], [5.460054, 2.466444, 34.104979], [5.460054, 2.466444, 42.361422], [2.667054, 0.326556, 21.720314], [2.667054, 0.326556, 29.976757], [2.667054, 0.326556, 38.2332], [2.667054, 0.326556, 46.489643], [0.125946, 3.119556, 29.976757], [0.125946, 3.119556, 38.2332], [0.125946, 3.119556, 46.489643]]}, "structure_after_relaxing_A": {"symbols": ["O", "O", "O", "O", "O", "O", "O", "O", "O", "O", "O", "O", "O", "O", "O", "O", "O", "O", "O", "O", "O", "O", "O", "O", "O", "O", "O", "O", "O", "O", "O", "O", "O", "Ti", "Ti", "Ti", "Ti", "Ti", "Ti", "Ti", "Ti", "Ti", "Ti", "Ti", "Ba", "Ba", "Ba", "Sr", "Sr", "Sr", "Ba", "Ba", "Sr", "Sr", "Sr", "O", "O", "O", "O", "O", "O", "O", "O", "O", "O", "O", "O", "O", "O", "O", "O", "O", "O", "O", "O", "O", "O", "O", "O", "O", "O", "O", "O", "O", "O", "O", "O", "O", "O", "O", "O", "O", "O", "O", "In", "In", "In", "In", "In", "In", "In", "In", "In", "In", "In", "In", "In", "Y", "Y", "Y", "Y", "Y", "Y", "Y", "Y", "Y", "Y", "Y", "Y", "Y"], "cell": [[5.586, 0.0, 0.0], [0.0, 5.586, 0.0], [0.0, 0.0, 48.553754]], "positions": [[1.11395, 1.551891, 48.046613], [1.375028, 1.418006, 7.898141], [1.344472, 1.397837, 15.763041], [4.211375, 1.418339, 7.898585], [4.180121, 1.428188, 15.845773], [1.625376, 4.506294, 48.00223], [1.374625, 4.167661, 7.898007], [1.326262, 4.15149, 15.753111], [4.210972, 4.167994, 7.898451], [4.162016, 4.158601, 15.838703], [0.10511, 5.657218, 1.924425], [0.000126, 5.585773, 9.87287], [0.101738, 5.568802, 17.774592], [2.62037, 2.784256, 2.023473], [2.79262, 2.793185, 9.87287], [2.624693, 2.808328, 17.791243], [1.361096, 1.393368, 4.01504], [1.375028, 1.418006, 11.847599], [1.329114, 1.436818, 19.986956], [4.182069, 1.430356, 3.916983], [4.211375, 1.418339, 11.847155], [4.144093, 1.29436, 19.565878], [1.311809, 4.161214, 3.993758], [1.374625, 4.167661, 11.847733], [1.653571, 4.354217, 20.097362], [4.178015, 4.179096, 3.897928], [4.210972, 4.167994, 11.847289], [4.386912, 4.026649, 19.549784], [5.553397, -0.000706, 5.924511], [5.585874, 0.000227, 13.822018], [2.802756, 2.797028, 5.930395], [2.79338, 2.792815, 13.822018], [3.246187, 2.580852, 21.607615], [-0.106009, 0.00561, -0.115039], [0.0, 0.0, 7.898296], [0.057533, 0.008882, 15.81292], [2.793, 2.793, 7.898296], [2.827577, 2.808347, 15.808304], [0.042112, -0.053885, 3.940691], [0.0, 0.0, 11.847444], [-0.069398, 0.121468, 19.805409], [2.821289, 2.736389, 3.940765], [2.793, 2.793, 11.847444], [2.899158, 2.941968, 19.794655], [2.779794, 5.533524, 1.997888], [2.792958, 5.585923, 9.87287], [2.7831, 5.601084, 17.755461], [0.030187, 2.719702, 2.101935], [1.8e-05, 2.792976, 9.87287], [0.018944, 2.791494, 17.688771], [2.797424, -0.014313, 5.932162], [2.793042, 7.7e-05, 13.822018], [5.593868, 2.773784, 5.95403], [5.585982, 2.793024, 13.822018], [5.669974, 3.004808, 21.673848], [1.29601, 1.567981, 23.120323], [1.084603, 1.702861, 31.404984], [1.094068, 1.704209, 39.656132], [4.041821, 1.140194, 24.381142], [3.877603, 1.090139, 32.676752], [3.896895, 1.109088, 40.933294], [3.947426, 0.991987, 0.011663], [1.942812, 4.586427, 23.24016], [1.708397, 4.495861, 31.404984], [1.707386, 4.495388, 39.654556], [4.608753, 3.864293, 24.333381], [4.501397, 3.883139, 32.676752], [4.500771, 3.898229, 40.925113], [4.71216, 3.858629, 0.140713], [0.864883, 0.384462, 25.875745], [0.793806, 0.372671, 34.104979], [0.829836, 0.398078, 42.363532], [2.032643, 3.183181, 25.83825], [1.999194, 3.165671, 34.104979], [1.991629, 3.186607, 42.358693], [1.098187, 1.707521, 28.543247], [1.084603, 1.702861, 36.804974], [1.122125, 1.688184, 45.144465], [3.907359, 1.116646, 27.225668], [3.877603, 1.090139, 35.533206], [3.925195, 1.119302, 43.774703], [1.689005, 4.473975, 28.582094], [1.708397, 4.495861, 36.804974], [1.725334, 4.49149, 45.11671], [4.488534, 3.92426, 27.212624], [4.501397, 3.883139, 35.533206], [4.495982, 3.926421, 43.764268], [5.018298, 5.515681, 21.655205], [4.7886, 5.214901, 29.967664], [4.792194, 5.213329, 38.2332], [4.925027, 5.282987, 46.501441], [3.595338, 2.421814, 29.964261], [3.586806, 2.420329, 38.2332], [3.557494, 2.495651, 46.395983], [0.148361, -0.029108, 23.810542], [0.0, 0.0, 32.040868], [0.013831, 0.007487, 40.299141], [2.819257, 2.783624, 23.815435], [2.793, 2.793, 32.040868], [2.793172, 2.800605, 40.295819], [2.873561, 2.850847, -0.120512], [0.014229, 0.004918, 27.904921], [0.0, 0.0, 36.16909], [0.054365, 0.007113, 44.416579], [2.808301, 2.807962, 27.899024], [2.793, 2.793, 36.16909], [2.777658, 2.801712, 44.396252], [2.985103, 5.280769, 25.752083], [2.918946, 5.259444, 34.104979], [2.958823, 5.273146, 42.366046], [5.485498, 2.465496, 25.849001], [5.460054, 2.466444, 34.104979], [5.446135, 2.479965, 42.358757], [2.71174, 0.334523, 21.650291], [2.665102, 0.328059, 29.97323], [2.667054, 0.326556, 38.2332], [2.704829, 0.343072, 46.539709], [0.141391, 3.124002, 29.978256], [0.125946, 3.119556, 38.2332], [0.124884, 3.11284, 46.582527]]}}, "run_times": ["r²SCAN relaxation of a strained layer in the DFT code, 4 runs (20 atoms): 30 to 87 s each on 16 vCPUs (Intel Xeon).", "r²SCAN bands and permittivity of a strained layer in the DFT code, 2 runs (20 atoms): 57 to 97 s each on 16 vCPUs (AMD EPYC, Intel Xeon).", "r²SCAN, HSE06, dielectric-dependent hybrid and spin–orbit levels of a strained layer in the DFT code, 2 runs (20 atoms): 161 to 173 s each on 16 vCPUs (AMD EPYC, Intel Xeon).", "r²SCAN relaxation of the superlattice (120 atoms): 328 s on 16 vCPUs (AMD EPYC)."]}